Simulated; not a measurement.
{"film": "amorphous As₂Se₃", "guest": "Li", "method": "Plane-wave PAW DFT in our DFT code, at Γ, in fixed periodic cells with one added atom of the guest. Many starts were proposed by a learned potential, and r²SCAN found every structure here, with a cutoff of 330 eV, coarse grids and a held total spin. Energies are single points at those structures, with a free spin and the program's search for lower electronic states, in r²SCAN, r²SCAN+rVV10 and PBEsol at 570 eV, and in HSE06 and DD-PBE0 at 510 eV. (The cutoffs are smooth, and the program's warnings quote their upper ends, 10% higher.) Another method may prefer another site, spin or path than r²SCAN's. DD-PBE0 is PBE0 with 1/ε∞ of exact exchange, here 0.13. A full shell with a wide gap was tested for a magnetic state only in r²SCAN. There is no spin–orbit coupling, and no thermal or zero-point term. A cell's highest filled and lowest empty Kohn–Sham levels are given where they lie at the guest, shifted for its images, which can put them outside the gap.", "cells": "The film is modelled by 6 periodic cells, with no surface, which were chosen from 10 for a low energy and a wide gap. First a learned NEP potential quenched them from the melt at a median rate of about 0.5 K/ps under 0.3 GPa, and the learned PET-MAD-S 1.6 annealed those. r²SCAN, in an earlier build of our DFT code, then aged each by keeping whichever of over 100 local disturbances lowered it, and r²SCAN+rVV10 relaxed it to zero stress. This record uses 2 of them.", "check_against_measurements": "We found no measured energy of solution or charge level to check these against. The charges missed their comparison: cells with Cu, Ag or Au are stablest at −1 at mid-gap, while tracers of all three drift as about +1 in the real glass. In HSE06, +1 lies under 0.1 eV higher (4% of the gap or less). The guest's Bader charge is nearly the same at both, so the glass holds the two further electrons. Ten ions' bonds in silica, two silicate glasses and As₂Se₃ were a mean of 3.7% from those in X-ray absorption, and mostly too long, which missed our mark of 3%. The measured ions have compensating charges nearby, which these lack, and six are in a glass of another composition.", "known_errors": "Cells scatter by a median 0.14 eV, and in 10 trials another seed's first search moved the stablest energy by a mean of 0.15 eV (each about 6% of a typical one), and at worst by 0.65 eV. In cells four times as large, 9 energies at charge +1 moved by a mean of 0.02 eV (about 1%), 16 at +2 by 0.10 eV (2%), and 10 at higher charges by 0.25 eV (5%), and at worst by 0.53 eV. About a tenth of charged sites have a potential that is centred away from the guest, and can be further off. VASP's r²SCAN, at the same structures, differed from 21 energies of solution by a mean of 0.04 eV (1.5%). A search twice as hard found a site over 0.1 eV lower for 16 of 81 charges, and ended that much higher for 3. Real films have rarer and deeper sites, and other defects, than a few small cells do, and their density may differ.", "film_alone": {"atoms_in_a_cell": {"As": 42, "Se": 63}, "density_g_per_cm3": 4.47, "r²SCAN_permittivity_at_Γ_as_a_median_of_three_cells": {"static": 10.57, "optical": 7.47}, "gap_at_Γ_eV": {"r²SCAN": 1.52, "r²SCAN+rVV10": 1.5, "PBEsol": 1.23, "HSE06": 2.0, "DD-PBE0": 2.0}, "flaws_summed_over_these_cells": {"As with 4 bonds": 1, "Se with 3 bonds": 2, "Se with 1 bonds": 1}}, "definitions": "An energy of solution is that of moving one atom from its own crystal (bcc Li, relaxed in each semilocal method on a dense mesh), or from the vacuum, to the lowest site found in a cell. Any electrons go to or from the middle of that method's gap. A real contact sets another Fermi level, and each eV higher adds the charge × 1 eV, so a negative energy needn't mean that the metal dissolves. A charge is the whole cell's, and needn't be the guest's oxidation state. Its images are corrected by Kumagai and Oba's scheme. Charges from 0 to +1 were tried. A learned potential relaxed over 100 starts in a cell, in its voids and its bonds, and at each charge r²SCAN relaxed the lowest few and some others. The guest replaces no atom, so a slow reaction with the film could end lower. A charge has values only if r²SCAN leaves no loose electron, hole or spin in the film in at least half of the cells, though the film's own bonds may take up or give a pair of electrons. A level under 0 or over the gap lies in a band. Two of the film's atoms count as bonded up to 0.33 Å over their covalent radii's sum, unless both are Si, Ge, B or P and they share two or more N, O or C neighbours. A bond is listed as broken or made only if their distance also changes by over 0.5 Å, and a metal's contacts with metals, Si or Ge aren't listed.", "stablest_charge_at_mid-gap": {"r²SCAN": "+1", "r²SCAN+rVV10": "+1", "PBEsol": "+1", "HSE06": "+1", "DD-PBE0": "+1"}, "its_mean_energy_of_solution_eV": {"from_its_crystal": {"r²SCAN": -1.82, "r²SCAN+rVV10": -1.88, "PBEsol": -1.72}, "from_the_free_atom": {"r²SCAN": -3.4, "r²SCAN+rVV10": -3.5, "PBEsol": -3.4, "HSE06": -3.36, "DD-PBE0": -3.28}}, "references'_moments_μB": {"the_free_atom": 1.0}, "methods_agree_on": {"the_sign_from_its_crystal": true, "the_sign_from_the_free_atom": true}, "by_charge": {"+1": {"mean_from_its_crystal_eV": {"r²SCAN": -1.82, "r²SCAN+rVV10": -1.88, "PBEsol": -1.72}, "mean_from_the_free_atom_eV": {"r²SCAN": -3.4, "r²SCAN+rVV10": -3.5, "PBEsol": -3.4, "HSE06": -3.36, "DD-PBE0": -3.28}, "r²SCAN_lowest_sites": {"cell 1": {"from_its_crystal_eV": -1.91, "charge_correction_in_that_eV": 0.13, "film's_bonds_changed": "none", "neighbours_Å": "Se 2.57, Se 2.65, Se 2.70, Se 2.81", "guest's_Bader_charge_e": 0.89, "cell's_moment_μB": 0, "atoms_within_3.6_Å_of_the_guest_xyz": "Se -2.02 -0.68 -1.44; Se -0.06 -0.01 2.65; Se 2.52 -0.79 -0.58; Se -0.42 2.73 -0.47; As 1.23 2.67 1.31; As 2.21 0.30 -2.70; Se 0.32 -3.34 -1.10"}, "cell 2": {"from_its_crystal_eV": -1.73, "charge_correction_in_that_eV": 0.13, "film's_bonds_changed": "none", "neighbours_Å": "Se 2.67, Se 2.67, Se 2.71, Se 2.80", "guest's_Bader_charge_e": 0.91, "cell's_moment_μB": 0, "atoms_within_3.6_Å_of_the_guest_xyz": "Se -1.92 1.18 -1.42; Se -1.31 -2.31 -0.28; Se -1.56 0.29 2.20; Se 2.37 -0.12 -1.48; Se 1.68 -2.01 2.23"}}}}, "charges_with_no_value": {"0": "In r²SCAN much of the spin lies in the film, away from the guest, in most or all of the cells."}, "doubts": ["Some of these results are doubtful; see the notes after them."], "notes_on_the_results": {"doubts": ["At charge +1 in cell 1, the guest binds to or undoes a flaw of the cell's own (As with 4 bonds), which may hold some of the charge, and may be rarer in a real film.", "At charge +1 in cell 2, the guest binds to or undoes a flaw of the cell's own (Se with 1 bonds), which may hold some of the charge, and may be rarer in a real film."]}, "run_times": ["the guest's starting places, by geometry alone, 2 runs: 8 to 9 s each on 4 vCPUs (AMD EPYC 9755).", "relaxations with a learned potential, and not DFT, 8 runs (106 atoms): 3 to 22 s each on one shared H100.", "relaxations at each charge, in r²SCAN at the searches' cutoff, in our DFT code, 2 runs (106 atoms): 39 to 50 s each on one H100.", "single points in r²SCAN, then r²SCAN+rVV10, then PBEsol, with the search for lower states, in our DFT code, 4 runs (105 to 106 atoms): 141 to 459 s each on 8 vCPUs (AMD EPYC, AMD EPYC 9755).", "single points in HSE06, then DD-PBE0, with the search for lower states, in our DFT code, 2 runs (105 atoms): 23 to 62 s each on one H200.", "single points in HSE06, then DD-PBE0, with the search for lower states, in our DFT code, 2 runs (106 atoms): 22 to 51 s each on one H100.", "relaxations of the film with the guest taken out, in r²SCAN at the searches' cutoff, in our DFT code, 2 runs (105 atoms): 70 to 78 s each on 4 vCPUs (AMD EPYC 9755).", "the free atom in r²SCAN, in our DFT code (1 atoms): 29 s on 8 vCPUs (AMD EPYC).", "the free atom in r²SCAN+rVV10, in our DFT code (1 atoms): 35 s on 8 vCPUs (AMD EPYC).", "the free atom in PBEsol, in our DFT code (1 atoms): 17 s on 8 vCPUs (AMD EPYC).", "the free atom in HSE06, in our DFT code (1 atoms): 22 s on 8 vCPUs (AMD EPYC).", "the free atom in DD-PBE0, in our DFT code (1 atoms): 37 s on 8 vCPUs (AMD EPYC 9755).", "the guest's own crystal, relaxed in r²SCAN, in our DFT code (1 atoms): 8 s on 8 vCPUs (AMD EPYC).", "the guest's own crystal, relaxed in r²SCAN+rVV10, in our DFT code (1 atoms): 10 s on 8 vCPUs (AMD EPYC).", "the guest's own crystal, relaxed in PBEsol, in our DFT code (1 atoms): 7 s on 8 vCPUs (AMD EPYC)."]}